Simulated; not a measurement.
{"formula": "Ba2AlSn2", "space_group": "Ibam", "property": "electric field gradients and quadrupole couplings", "method": {"name": "r²SCAN", "program": "dft", "known_error": "In our tests on 74 crystals, 83 quadrupole couplings of various elements lay typically 10% from the measured ones, and within 25% four times in five, though small ones can be far off."}, "notes": ["The gradients are for atoms at rest. Vzz is the tensor's principal value of largest size. A coupling is the size of eQVzz/h, for the isotope's tabulated quadrupole moment Q (Stone, IAEA, INDC(NDS)-0833, 2021).", "Spin–orbit coupling is left out, which can move the gradients at and beside Sn. In our tests it moved some heavy elements' by next to nothing, and Bi's in Bi₂Se₃ by over half."], "caution": "Some of these results are doubtful; see the notes after them.", "values": {"sites": {"Ba": {"Vzz_1e21_V_per_m2": 3.72, "asymmetry": 0.88, "isotope": "137Ba", "quadrupole_coupling_size_MHz": 21.2, "highest_NQR_line_MHz": 11.9}, "Al": {"Vzz_1e21_V_per_m2": 1.18, "asymmetry": 0.2, "Vzz_axis": "along c", "isotope": "27Al", "quadrupole_coupling_size_MHz": 4.17, "highest_NQR_line_MHz": 1.24}, "Sn": {"Vzz_1e21_V_per_m2": 5.21, "asymmetry": 0.51}}}, "structure": {"cell": {"a": 7.413, "b": 14.603, "c": 6.922}, "sites": [["Ba", "8j", 0.1981, 0.3609, 0], ["Al", "4a", 0, 0, 0.25], ["Sn", "8j", 0.2038, 0.1083, 0]], "relaxed_in": "r²SCAN", "starting_structure": "a calculated one from the Alexandria database"}, "ground_state": {"method": "r²SCAN", "program": "dft", "energy_above_hull_meV_per_atom": 65, "magnetic_order": "none"}, "notes_on_the_results": {"notes": ["By Löwdin's projections, Al's p orbital along the axis of Vzz holds 0.61 electrons, and the two across it 0.72 each on average. These counts move charge from anions to cations, so they compare only between sites with like neighbours, and to about 0.03 electron. In our tests an imbalance of under 0.2 electron followed the gradient poorly.", "At Ba and Sn, a coarser mesh of k-points may change the gradient by up to a quarter, or by 0.04 × 10²¹ V/m² where it is small.", "Where the asymmetry is near 1, Vzz's sign and axis say little."]}, "run_times": {"this_property": ["r²SCAN single point with electric field gradients, 2 runs (10 atoms): 19 s (600 k-points) and 25 s (1,024 k-points) on 16 vCPUs (AMD EPYC).", "r²SCAN single point (10 atoms, 245 k-points): 35 s on 4 vCPUs (AMD EPYC).", "Together these used 14 vCPU-minutes."]}}